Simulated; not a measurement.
{"series": "A molecule breaks one of a surface atom's bonds (the etchant: HF; the proton's relay: none; the surface: β-Si₃N₄(0001) with 6.0 F and 6.0 NH per nm²; the site: 1; the atom's end groups at first: F; the kind of bond: one to the solid; the earlier steps' gas: HF)", "what_changes": "the number of earlier steps on that atom, and where an atom has unlike bonds the one that breaks", "about": "These values are gathered from the members' own records, and the series may have further members that aren't given here. A pair of members is compared in the methods that have both. The methods disagree on it if two put it in opposite orders, each by more than any stated margin, and it's otherwise too close to tell if one is within that margin. Signs are counted likewise. A percentage is null where the mean size is within the margin. Agreement between methods doesn't show that they're right.", "quantities": [{"quantity": "the barrier from the lowest earlier minimum on the surface to the saddle, in eV", "methods_and_checks": ["Plane-wave PAW DFT on slabs in VASP 6.6.1, with no zero-point terms. A learned potential proposed the structures, r²SCAN+rVV10 converged them, and any other method is a single point on those. Where 17 saddles from the same search were set against experiments, mostly for small molecules on silicon and metals, r²SCAN+rVV10's energy from the gas was off by 0.38 eV on average (70% of their mean size), and too low in 16. Against seven measured activation energies of eliminations from silanes, halodisilanes and germanes in the gas, r²SCAN+rVV10 with zero-point terms was off by 0.18 eV on average (8%), and missed our mark on the changes between like reactions (0.28 eV off, or about 100% of their mean size). On those molecules ωB97M-V (7%) and CCSD(T) (5%) met our marks. The highest step of one atom's removal didn't predict the measured activation energies of eight whole etches of Si and SiO₂, and missed our mark. Three of those, all by halogens or their atoms, had a stage for which no path to a stable product was found, and the other five were off by 0.8 eV on average (about 80%). These checks, and any counts of repeated searches, are from calculations in our DFT code, another code. The quickest 26 of 28 steps that were searched afresh in both codes had the same sort of outcome, though in one a search found only a part of the path. Their r²SCAN+rVV10 barriers and other energies differed by a mean 0.018 eV (under 2%), and by at most 0.05 eV but for two reaction energies (0.13 and 0.28 eV), whose searches probably found different products. The other 2 weren't compared. RPBE has no dispersion term, so can put a state that dispersion binds, as it does a large adsorbed molecule, far too high. The methods' agreement is therefore also counted without it. A value “on a cluster” is a hybrid's on the slab, corrected to the named method on a cluster that is cut from it, and so isn't independent of that hybrid's."], "members": [{"member": "0, (*N)₂(*NH)SiF, bond to *N (a back bond)", "note": "Its own record lists a doubt.", "r²SCAN+rVV10": 1.24, "HSE06-D3(BJ)": 1.35, "rev-vdW-DF2": 1.19, "RPBE": 1.37}, {"member": "0, (*N)₂(*NH)SiF, bond to *NH (a back bond)", "note": "Its own record lists a doubt. The bond may stay as a dative one, so this is an addition across it.", "r²SCAN+rVV10": 1.25, "HSE06-D3(BJ)": 1.37, "rev-vdW-DF2": 1.2, "RPBE": 1.5}, {"member": "1, (*N)₂SiF₂, bond to *N (a back bond)", "note": "Its own record lists a doubt. In its product the site's dative bond has parted too.", "r²SCAN+rVV10": 0.96, "CCSD(T) on a cluster": 1.13, "HSE06-D3(BJ)": 1.07, "rev-vdW-DF2": 0.94, "RPBE": 1.3, "ωB97M-V on a cluster": 1.07}, {"member": "2, (*N)SiF₃, bond to *N (a back bond)", "note": "Its own record lists a doubt.", "r²SCAN+rVV10": 1.12, "CCSD(T) on a cluster": 1.37, "HSE06-D3(BJ)": 1.24, "rev-vdW-DF2": 1.07, "RPBE": 1.18, "ωB97M-V on a cluster": 1.28}], "agreement": {"margin": 0.03, "all methods but RPBE and CCSD(T) on a cluster and ωB97M-V on a cluster": {"on_each_member's_sign": {"agree": 4, "disagree": 0}, "on_each_pair's_order": {"agree": 5, "disagree": 0, "too_close_to_tell": 1}}, "all methods": {"on_each_member's_sign": {"agree": 4, "disagree": 0}, "on_each_pair's_order": {"agree": 4, "disagree": 1, "too_close_to_tell": 1}}, "HSE06-D3(BJ) against r²SCAN+rVV10": {"on_each_member's_sign": {"agree": 4, "disagree": 0}, "on_each_pair's_order": {"agree": 5, "disagree": 0, "too_close_to_tell": 1}, "mean_difference": 0.115, "mean_absolute_difference_as_percent_of_the_mean_size": 10.1, "mean_absolute_difference_in_changes_between_members_as_percent_of_their_mean_size": 4.0}, "rev-vdW-DF2 against r²SCAN+rVV10": {"on_each_member's_sign": {"agree": 4, "disagree": 0}, "on_each_pair's_order": {"agree": 5, "disagree": 0, "too_close_to_tell": 1}, "mean_difference": -0.0425, "mean_absolute_difference_as_percent_of_the_mean_size": 3.7, "mean_absolute_difference_in_changes_between_members_as_percent_of_their_mean_size": 9.1}, "RPBE against r²SCAN+rVV10": {"on_each_member's_sign": {"agree": 4, "disagree": 0}, "on_each_pair's_order": {"agree": 4, "disagree": 1, "too_close_to_tell": 1}, "mean_difference": 0.195, "mean_absolute_difference_as_percent_of_the_mean_size": 17.1, "mean_absolute_difference_in_changes_between_members_as_percent_of_their_mean_size": 97.0}, "CCSD(T) on a cluster against r²SCAN+rVV10": {"on_each_member's_sign": {"agree": 2, "disagree": 0}, "on_each_pair's_order": {"agree": 1, "disagree": 0}, "mean_difference": 0.21, "mean_absolute_difference_as_percent_of_the_mean_size": 20.2, "mean_absolute_difference_in_changes_between_members_as_percent_of_their_mean_size": 50.0}, "ωB97M-V on a cluster against r²SCAN+rVV10": {"on_each_member's_sign": {"agree": 2, "disagree": 0}, "on_each_pair's_order": {"agree": 1, "disagree": 0}, "mean_difference": 0.135, "mean_absolute_difference_as_percent_of_the_mean_size": 13.0, "mean_absolute_difference_in_changes_between_members_as_percent_of_their_mean_size": 31.2}}}, {"quantity": "the largest rise on the whole way from the reactants to the products, any desorption included, in eV", "methods_and_checks": ["Plane-wave PAW DFT on slabs in VASP 6.6.1, with no zero-point terms. A learned potential proposed the structures, r²SCAN+rVV10 converged them, and any other method is a single point on those. Where 17 saddles from the same search were set against experiments, mostly for small molecules on silicon and metals, r²SCAN+rVV10's energy from the gas was off by 0.38 eV on average (70% of their mean size), and too low in 16. Against seven measured activation energies of eliminations from silanes, halodisilanes and germanes in the gas, r²SCAN+rVV10 with zero-point terms was off by 0.18 eV on average (8%), and missed our mark on the changes between like reactions (0.28 eV off, or about 100% of their mean size). On those molecules ωB97M-V (7%) and CCSD(T) (5%) met our marks. The highest step of one atom's removal didn't predict the measured activation energies of eight whole etches of Si and SiO₂, and missed our mark. Three of those, all by halogens or their atoms, had a stage for which no path to a stable product was found, and the other five were off by 0.8 eV on average (about 80%). These checks, and any counts of repeated searches, are from calculations in our DFT code, another code. The quickest 26 of 28 steps that were searched afresh in both codes had the same sort of outcome, though in one a search found only a part of the path. Their r²SCAN+rVV10 barriers and other energies differed by a mean 0.018 eV (under 2%), and by at most 0.05 eV but for two reaction energies (0.13 and 0.28 eV), whose searches probably found different products. The other 2 weren't compared. RPBE has no dispersion term, so can put a state that dispersion binds, as it does a large adsorbed molecule, far too high. The methods' agreement is therefore also counted without it. A value “on a cluster” is a hybrid's on the slab, corrected to the named method on a cluster that is cut from it, and so isn't independent of that hybrid's."], "members": [{"member": "0, (*N)₂(*NH)SiF, bond to *N (a back bond)", "note": "Its own record lists a doubt.", "r²SCAN+rVV10": 1.24, "HSE06-D3(BJ)": 1.35, "rev-vdW-DF2": 1.19, "RPBE": 1.37}, {"member": "0, (*N)₂(*NH)SiF, bond to *NH (a back bond)", "note": "Its own record lists a doubt. The bond may stay as a dative one, so this is an addition across it.", "r²SCAN+rVV10": 1.25, "HSE06-D3(BJ)": 1.37, "rev-vdW-DF2": 1.2, "RPBE": 1.5}, {"member": "1, (*N)₂SiF₂, bond to *N (a back bond)", "note": "Its own record lists a doubt. In its product the site's dative bond has parted too.", "r²SCAN+rVV10": 0.96, "CCSD(T) on a cluster": 1.13, "HSE06-D3(BJ)": 1.07, "rev-vdW-DF2": 0.94, "RPBE": 1.3, "ωB97M-V on a cluster": 1.07}, {"member": "2, (*N)SiF₃, bond to *N (a back bond)", "note": "Its own record lists a doubt.", "r²SCAN+rVV10": 1.12, "CCSD(T) on a cluster": 1.37, "HSE06-D3(BJ)": 1.24, "rev-vdW-DF2": 1.07, "RPBE": 1.18, "ωB97M-V on a cluster": 1.28}], "agreement": {"margin": 0.03, "all methods but RPBE and CCSD(T) on a cluster and ωB97M-V on a cluster": {"on_each_member's_sign": {"agree": 4, "disagree": 0}, "on_each_pair's_order": {"agree": 5, "disagree": 0, "too_close_to_tell": 1}}, "all methods": {"on_each_member's_sign": {"agree": 4, "disagree": 0}, "on_each_pair's_order": {"agree": 4, "disagree": 1, "too_close_to_tell": 1}}, "HSE06-D3(BJ) against r²SCAN+rVV10": {"on_each_member's_sign": {"agree": 4, "disagree": 0}, "on_each_pair's_order": {"agree": 5, "disagree": 0, "too_close_to_tell": 1}, "mean_difference": 0.115, "mean_absolute_difference_as_percent_of_the_mean_size": 10.1, "mean_absolute_difference_in_changes_between_members_as_percent_of_their_mean_size": 4.0}, "rev-vdW-DF2 against r²SCAN+rVV10": {"on_each_member's_sign": {"agree": 4, "disagree": 0}, "on_each_pair's_order": {"agree": 5, "disagree": 0, "too_close_to_tell": 1}, "mean_difference": -0.0425, "mean_absolute_difference_as_percent_of_the_mean_size": 3.7, "mean_absolute_difference_in_changes_between_members_as_percent_of_their_mean_size": 9.1}, "RPBE against r²SCAN+rVV10": {"on_each_member's_sign": {"agree": 4, "disagree": 0}, "on_each_pair's_order": {"agree": 4, "disagree": 1, "too_close_to_tell": 1}, "mean_difference": 0.195, "mean_absolute_difference_as_percent_of_the_mean_size": 17.1, "mean_absolute_difference_in_changes_between_members_as_percent_of_their_mean_size": 97.0}, "CCSD(T) on a cluster against r²SCAN+rVV10": {"on_each_member's_sign": {"agree": 2, "disagree": 0}, "on_each_pair's_order": {"agree": 1, "disagree": 0}, "mean_difference": 0.21, "mean_absolute_difference_as_percent_of_the_mean_size": 20.2, "mean_absolute_difference_in_changes_between_members_as_percent_of_their_mean_size": 50.0}, "ωB97M-V on a cluster against r²SCAN+rVV10": {"on_each_member's_sign": {"agree": 2, "disagree": 0}, "on_each_pair's_order": {"agree": 1, "disagree": 0}, "mean_difference": 0.135, "mean_absolute_difference_as_percent_of_the_mean_size": 13.0, "mean_absolute_difference_in_changes_between_members_as_percent_of_their_mean_size": 31.2}}}, {"quantity": "the saddle's energy from the gas, in eV", "methods_and_checks": ["Plane-wave PAW DFT on slabs in VASP 6.6.1, with no zero-point terms. A learned potential proposed the structures, r²SCAN+rVV10 converged them, and any other method is a single point on those. Where 17 saddles from the same search were set against experiments, mostly for small molecules on silicon and metals, r²SCAN+rVV10's energy from the gas was off by 0.38 eV on average (70% of their mean size), and too low in 16. Against seven measured activation energies of eliminations from silanes, halodisilanes and germanes in the gas, r²SCAN+rVV10 with zero-point terms was off by 0.18 eV on average (8%), and missed our mark on the changes between like reactions (0.28 eV off, or about 100% of their mean size). On those molecules ωB97M-V (7%) and CCSD(T) (5%) met our marks. The highest step of one atom's removal didn't predict the measured activation energies of eight whole etches of Si and SiO₂, and missed our mark. Three of those, all by halogens or their atoms, had a stage for which no path to a stable product was found, and the other five were off by 0.8 eV on average (about 80%). These checks, and any counts of repeated searches, are from calculations in our DFT code, another code. The quickest 26 of 28 steps that were searched afresh in both codes had the same sort of outcome, though in one a search found only a part of the path. Their r²SCAN+rVV10 barriers and other energies differed by a mean 0.018 eV (under 2%), and by at most 0.05 eV but for two reaction energies (0.13 and 0.28 eV), whose searches probably found different products. The other 2 weren't compared. RPBE has no dispersion term, so can put a state that dispersion binds, as it does a large adsorbed molecule, far too high. The methods' agreement is therefore also counted without it. A value “on a cluster” is a hybrid's on the slab, corrected to the named method on a cluster that is cut from it, and so isn't independent of that hybrid's."], "members": [{"member": "0, (*N)₂(*NH)SiF, bond to *N (a back bond)", "note": "Its own record lists a doubt.", "r²SCAN+rVV10": 0.84, "CCSD(T) on a cluster": 1.16, "HSE06-D3(BJ)": 1.03, "rev-vdW-DF2": 0.87, "RPBE": 1.35, "ωB97M-V on a cluster": 1.04}, {"member": "0, (*N)₂(*NH)SiF, bond to *NH (a back bond)", "note": "Its own record lists a doubt. The bond may stay as a dative one, so this is an addition across it.", "r²SCAN+rVV10": 0.85, "CCSD(T) on a cluster": 1.21, "HSE06-D3(BJ)": 1.06, "rev-vdW-DF2": 0.88, "RPBE": 1.48, "ωB97M-V on a cluster": 1.08}, {"member": "1, (*N)₂SiF₂, bond to *N (a back bond)", "note": "Its own record lists a doubt. In its product the site's dative bond has parted too.", "r²SCAN+rVV10": 0.51, "CCSD(T) on a cluster": 0.83, "HSE06-D3(BJ)": 0.73, "rev-vdW-DF2": 0.59, "RPBE": 1.25, "ωB97M-V on a cluster": 0.73}, {"member": "2, (*N)SiF₃, bond to *N (a back bond)", "note": "Its own record lists a doubt.", "r²SCAN+rVV10": 0.75, "CCSD(T) on a cluster": 1.09, "HSE06-D3(BJ)": 0.94, "rev-vdW-DF2": 0.77, "RPBE": 1.13, "ωB97M-V on a cluster": 0.97}], "agreement": {"margin": 0.03, "all methods but CCSD(T) on a cluster and RPBE and ωB97M-V on a cluster": {"on_each_member's_sign": {"agree": 4, "disagree": 0}, "on_each_pair's_order": {"agree": 5, "disagree": 0, "too_close_to_tell": 1}}, "all methods": {"on_each_member's_sign": {"agree": 4, "disagree": 0}, "on_each_pair's_order": {"agree": 4, "disagree": 1, "too_close_to_tell": 1}}, "HSE06-D3(BJ) against r²SCAN+rVV10": {"on_each_member's_sign": {"agree": 4, "disagree": 0}, "on_each_pair's_order": {"agree": 5, "disagree": 0, "too_close_to_tell": 1}, "mean_difference": 0.203, "mean_absolute_difference_as_percent_of_the_mean_size": 27.5, "mean_absolute_difference_in_changes_between_members_as_percent_of_their_mean_size": 9.9}, "rev-vdW-DF2 against r²SCAN+rVV10": {"on_each_member's_sign": {"agree": 4, "disagree": 0}, "on_each_pair's_order": {"agree": 5, "disagree": 0, "too_close_to_tell": 1}, "mean_difference": 0.04, "mean_absolute_difference_as_percent_of_the_mean_size": 5.4, "mean_absolute_difference_in_changes_between_members_as_percent_of_their_mean_size": 16.2}, "CCSD(T) on a cluster against r²SCAN+rVV10": {"on_each_member's_sign": {"agree": 4, "disagree": 0}, "on_each_pair's_order": {"agree": 5, "disagree": 0, "too_close_to_tell": 1}, "mean_difference": 0.335, "mean_absolute_difference_as_percent_of_the_mean_size": 45.4, "mean_absolute_difference_in_changes_between_members_as_percent_of_their_mean_size": 12.6}, "RPBE against r²SCAN+rVV10": {"on_each_member's_sign": {"agree": 4, "disagree": 0}, "on_each_pair's_order": {"agree": 4, "disagree": 1, "too_close_to_tell": 1}, "mean_difference": 0.565, "mean_absolute_difference_as_percent_of_the_mean_size": 76.6, "mean_absolute_difference_in_changes_between_members_as_percent_of_their_mean_size": 108.1}, "ωB97M-V on a cluster against r²SCAN+rVV10": {"on_each_member's_sign": {"agree": 4, "disagree": 0}, "on_each_pair's_order": {"agree": 5, "disagree": 0, "too_close_to_tell": 1}, "mean_difference": 0.218, "mean_absolute_difference_as_percent_of_the_mean_size": 29.5, "mean_absolute_difference_in_changes_between_members_as_percent_of_their_mean_size": 8.1}}}, {"quantity": "the adsorption energy, in eV", "methods_and_checks": ["Plane-wave PAW DFT on slabs in VASP 6.6.1, with no zero-point terms. A learned potential proposed the structures, r²SCAN+rVV10 converged them, and any other method is a single point on those. Where 17 saddles from the same search were set against experiments, mostly for small molecules on silicon and metals, r²SCAN+rVV10's energy from the gas was off by 0.38 eV on average (70% of their mean size), and too low in 16. Against seven measured activation energies of eliminations from silanes, halodisilanes and germanes in the gas, r²SCAN+rVV10 with zero-point terms was off by 0.18 eV on average (8%), and missed our mark on the changes between like reactions (0.28 eV off, or about 100% of their mean size). On those molecules ωB97M-V (7%) and CCSD(T) (5%) met our marks. The highest step of one atom's removal didn't predict the measured activation energies of eight whole etches of Si and SiO₂, and missed our mark. Three of those, all by halogens or their atoms, had a stage for which no path to a stable product was found, and the other five were off by 0.8 eV on average (about 80%). These checks, and any counts of repeated searches, are from calculations in our DFT code, another code. The quickest 26 of 28 steps that were searched afresh in both codes had the same sort of outcome, though in one a search found only a part of the path. Their r²SCAN+rVV10 barriers and other energies differed by a mean 0.018 eV (under 2%), and by at most 0.05 eV but for two reaction energies (0.13 and 0.28 eV), whose searches probably found different products. The other 2 weren't compared. RPBE has no dispersion term, so can put a state that dispersion binds, as it does a large adsorbed molecule, far too high. The methods' agreement is therefore also counted without it. A value “on a cluster” is a hybrid's on the slab, corrected to the named method on a cluster that is cut from it, and so isn't independent of that hybrid's."], "members": [{"member": "0, (*N)₂(*NH)SiF, bond to *N (a back bond)", "note": "Its own record lists a doubt.", "r²SCAN+rVV10": -0.39, "HSE06-D3(BJ)": -0.32, "rev-vdW-DF2": -0.32, "RPBE": -0.02}, {"member": "0, (*N)₂(*NH)SiF, bond to *NH (a back bond)", "note": "Its own record lists a doubt. The bond may stay as a dative one, so this is an addition across it.", "r²SCAN+rVV10": -0.39, "HSE06-D3(BJ)": -0.31, "rev-vdW-DF2": -0.32, "RPBE": -0.02}, {"member": "1, (*N)₂SiF₂, bond to *N (a back bond)", "note": "Its own record lists a doubt. In its product the site's dative bond has parted too.", "r²SCAN+rVV10": -0.45, "CCSD(T) on a cluster": -0.29, "HSE06-D3(BJ)": -0.34, "rev-vdW-DF2": -0.35, "RPBE": -0.05, "ωB97M-V on a cluster": -0.34}, {"member": "2, (*N)SiF₃, bond to *N (a back bond)", "note": "Its own record lists a doubt.", "r²SCAN+rVV10": -0.37, "CCSD(T) on a cluster": -0.28, "HSE06-D3(BJ)": -0.29, "rev-vdW-DF2": -0.3, "RPBE": -0.05, "ωB97M-V on a cluster": -0.31}], "agreement": {"margin": 0.03, "all methods but RPBE and CCSD(T) on a cluster and ωB97M-V on a cluster": {"on_each_member's_sign": {"agree": 4, "disagree": 0}, "on_each_pair's_order": {"agree": 1, "disagree": 0, "too_close_to_tell": 5}}, "all methods": {"on_each_member's_sign": {"agree": 2, "disagree": 0, "too_close_to_tell": 2}, "on_each_pair's_order": {"agree": 0, "disagree": 0, "too_close_to_tell": 6}}, "HSE06-D3(BJ) against r²SCAN+rVV10": {"on_each_member's_sign": {"agree": 4, "disagree": 0}, "on_each_pair's_order": {"agree": 1, "disagree": 0, "too_close_to_tell": 5}, "mean_difference": 0.085, "mean_absolute_difference_as_percent_of_the_mean_size": 21.2, "mean_absolute_difference_in_changes_between_members_as_percent_of_their_mean_size": 50.0}, "rev-vdW-DF2 against r²SCAN+rVV10": {"on_each_member's_sign": {"agree": 4, "disagree": 0}, "on_each_pair's_order": {"agree": 1, "disagree": 0, "too_close_to_tell": 5}, "mean_difference": 0.0775, "mean_absolute_difference_as_percent_of_the_mean_size": 19.4, "mean_absolute_difference_in_changes_between_members_as_percent_of_their_mean_size": 37.5}, "RPBE against r²SCAN+rVV10": {"on_each_member's_sign": {"agree": 2, "disagree": 0, "too_close_to_tell": 2}, "on_each_pair's_order": {"agree": 0, "disagree": 0, "too_close_to_tell": 6}, "mean_difference": 0.365, "mean_absolute_difference_as_percent_of_the_mean_size": 91.2, "mean_absolute_difference_in_changes_between_members_as_percent_of_their_mean_size": 100.0}, "CCSD(T) on a cluster against r²SCAN+rVV10": {"on_each_member's_sign": {"agree": 2, "disagree": 0}, "on_each_pair's_order": {"agree": 0, "disagree": 0, "too_close_to_tell": 1}, "mean_difference": 0.125, "mean_absolute_difference_as_percent_of_the_mean_size": 30.5, "mean_absolute_difference_in_changes_between_members_as_percent_of_their_mean_size": 87.5}, "ωB97M-V on a cluster against r²SCAN+rVV10": {"on_each_member's_sign": {"agree": 2, "disagree": 0}, "on_each_pair's_order": {"agree": 0, "disagree": 0, "too_close_to_tell": 1}, "mean_difference": 0.085, "mean_absolute_difference_as_percent_of_the_mean_size": 20.7, "mean_absolute_difference_in_changes_between_members_as_percent_of_their_mean_size": 62.5}}}, {"quantity": "the reaction energy, in eV", "methods_and_checks": ["Plane-wave PAW DFT on slabs in VASP 6.6.1, with no zero-point terms. A learned potential proposed the structures, r²SCAN+rVV10 converged them, and any other method is a single point on those. Where 17 saddles from the same search were set against experiments, mostly for small molecules on silicon and metals, r²SCAN+rVV10's energy from the gas was off by 0.38 eV on average (70% of their mean size), and too low in 16. Against seven measured activation energies of eliminations from silanes, halodisilanes and germanes in the gas, r²SCAN+rVV10 with zero-point terms was off by 0.18 eV on average (8%), and missed our mark on the changes between like reactions (0.28 eV off, or about 100% of their mean size). On those molecules ωB97M-V (7%) and CCSD(T) (5%) met our marks. The highest step of one atom's removal didn't predict the measured activation energies of eight whole etches of Si and SiO₂, and missed our mark. Three of those, all by halogens or their atoms, had a stage for which no path to a stable product was found, and the other five were off by 0.8 eV on average (about 80%). These checks, and any counts of repeated searches, are from calculations in our DFT code, another code. The quickest 26 of 28 steps that were searched afresh in both codes had the same sort of outcome, though in one a search found only a part of the path. Their r²SCAN+rVV10 barriers and other energies differed by a mean 0.018 eV (under 2%), and by at most 0.05 eV but for two reaction energies (0.13 and 0.28 eV), whose searches probably found different products. The other 2 weren't compared. RPBE has no dispersion term, so can put a state that dispersion binds, as it does a large adsorbed molecule, far too high. The methods' agreement is therefore also counted without it. A value “on a cluster” is a hybrid's on the slab, corrected to the named method on a cluster that is cut from it, and so isn't independent of that hybrid's."], "members": [{"member": "0, (*N)₂(*NH)SiF, bond to *N (a back bond)", "note": "Its own record lists a doubt. It's to the lowest product found, which is at another bond or site than the path. The path's own is +0.01 eV in r²SCAN+rVV10. ", "r²SCAN+rVV10": -0.34, "HSE06-D3(BJ)": -0.14, "rev-vdW-DF2": -0.18, "RPBE": 0.08}, {"member": "0, (*N)₂(*NH)SiF, bond to *NH (a back bond)", "note": "Its own record lists a doubt. The bond may stay as a dative one, so this is an addition across it.", "r²SCAN+rVV10": 0.14, "CCSD(T) on a cluster": 0.34, "HSE06-D3(BJ)": 0.32, "rev-vdW-DF2": 0.23, "RPBE": 0.77, "ωB97M-V on a cluster": 0.28}, {"member": "1, (*N)₂SiF₂, bond to *N (a back bond)", "note": "Its own record lists a doubt. In its product the site's dative bond has parted too.", "r²SCAN+rVV10": -1.72, "CCSD(T) on a cluster": -1.6, "HSE06-D3(BJ)": -1.49, "rev-vdW-DF2": -1.49, "RPBE": -1.55, "ωB97M-V on a cluster": -1.57}, {"member": "2, (*N)SiF₃, bond to *N (a back bond)", "note": "Its own record lists a doubt.", "r²SCAN+rVV10": -0.77, "CCSD(T) on a cluster": -0.79, "HSE06-D3(BJ)": -0.72, "rev-vdW-DF2": -0.79, "RPBE": -1.35, "ωB97M-V on a cluster": -0.75}], "agreement": {"margin": 0.03, "all methods but RPBE and CCSD(T) on a cluster and ωB97M-V on a cluster": {"on_each_member's_sign": {"agree": 4, "disagree": 0}, "on_each_pair's_order": {"agree": 6, "disagree": 0}}, "all methods": {"on_each_member's_sign": {"agree": 3, "disagree": 1}, "on_each_pair's_order": {"agree": 6, "disagree": 0}}, "HSE06-D3(BJ) against r²SCAN+rVV10": {"on_each_member's_sign": {"agree": 4, "disagree": 0}, "on_each_pair's_order": {"agree": 6, "disagree": 0}, "mean_difference": 0.165, "mean_absolute_difference_as_percent_of_the_mean_size": 22.2, "mean_absolute_difference_in_changes_between_members_as_percent_of_their_mean_size": 9.3}, "rev-vdW-DF2 against r²SCAN+rVV10": {"on_each_member's_sign": {"agree": 4, "disagree": 0}, "on_each_pair's_order": {"agree": 6, "disagree": 0}, "mean_difference": 0.115, "mean_absolute_difference_as_percent_of_the_mean_size": 16.8, "mean_absolute_difference_in_changes_between_members_as_percent_of_their_mean_size": 13.6}, "RPBE against r²SCAN+rVV10": {"on_each_member's_sign": {"agree": 3, "disagree": 1}, "on_each_pair's_order": {"agree": 6, "disagree": 0}, "mean_difference": 0.16, "mean_absolute_difference_as_percent_of_the_mean_size": 60.6, "mean_absolute_difference_in_changes_between_members_as_percent_of_their_mean_size": 64.6}, "CCSD(T) on a cluster against r²SCAN+rVV10": {"on_each_member's_sign": {"agree": 3, "disagree": 0}, "on_each_pair's_order": {"agree": 3, "disagree": 0}, "mean_difference": 0.1, "mean_absolute_difference_as_percent_of_the_mean_size": 12.9, "mean_absolute_difference_in_changes_between_members_as_percent_of_their_mean_size": 11.8}, "ωB97M-V on a cluster against r²SCAN+rVV10": {"on_each_member's_sign": {"agree": 3, "disagree": 0}, "on_each_pair's_order": {"agree": 3, "disagree": 0}, "mean_difference": 0.103, "mean_absolute_difference_as_percent_of_the_mean_size": 11.8, "mean_absolute_difference_in_changes_between_members_as_percent_of_their_mean_size": 7.0}}}]}